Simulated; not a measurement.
{"film": "amorphous In–Ga–Zn oxide (In:Ga:Zn = 10:1:1)", "defect": "one added H", "method": "Plane-wave PAW DFT in VASP 6.6.1, with the potentials In_d, Ga_d_GW, Zn, O and H, at 450 eV, in a periodic amorphous cell of about 72 metal atoms, made self-consistent at the one k-point (¼, ¼, ¼). Each run begins with a rough one in PBEsol, which in a charged cell gives a BRMIX warning, as it starts from neutral atoms. Every run is a single point at a structure that r²SCAN relaxed in our DFT code, in a cell that a learned potential had quenched. A defect's structure is a minimum from a search about one site. It needn't be the lowest there, nor its charge the stable one. The cell has one defect for about 100 O, and a uniform background cancels any charge. Its O are matched to the perfect film's by the least movement, which also names any vacant site, and a distance from the defect is from the nearest of that site and its H. The O K edge is the absorption of X-rays by one O's 1s electron, in the dipole approximation, as the mean of three polarisations. The cell is made self-consistent, without spin, with a whole 1s electron or half of one taken from that O and from the cell, in the meta-GGA r²SCAN or LAK. With that density held, the empty levels are found at four special k-points. A line's energy is its level, plus the cost in total energy of the whole hole in the same functional, plus one constant for each method, which puts crystalline ZnO's highest peak at 537.6 eV, the median of seven published spectra, which span 1.1 eV. Lines are Gaussians, 1 eV wide at half height, and there are no vibrations or excitations of a second electron. Everything is for 528 to 548 eV. The edge is where the cross-section first reaches 0.25 Mb, the mean energy is weighted by it, and a peak is a maximum that stands out by 3% of the highest. An initial-state shift is the depth of r²SCAN's 1s level with no hole, less the mean in the perfect cell. For that, the levels of the half of the atoms that lie furthest from the defect are aligned with the perfect cell's. The O is the hydroxyl's, or at a vacancy the one within 4 Å whose level the vacancy changes most, up or down. It's compared with the O at the same site of the perfect film. A film's spectrum would be the mean over all its O. The initial-state shifts aren't corrected for the charged defect's periodic images or background. In, Ga and Zn count as bonded to O within 2.65, 2.35 and 2.5 Å, and to H within 2.45, 2.2 and 2.25, and H to O within 1.3.", "film's_making": "The film is modelled by 7 cubic, periodic and stoichiometric cells of 177 atoms, with no surface and no hydrogen of their own. A learned potential cooled each from a melt, at 30 K/ps from 1,900 to 700 K, at no pressure. Most compositions were cooled more slowly, but those like this one then tend to crystallise. 1 more of this film's cells was dropped for beginning to crystallise. r²SCAN relaxed the cells to zero pressure, though a cube keeps a shear stress of about 1 GPa, and aged them: it put a vacancy (neutral, and +2) or a proton at each O, or a hydride beside each metal atom, relaxed, undid that and relaxed again, and kept any form that was over 0.04 eV lower with no O–O or metal–metal bond. A wider search can still find lower ones. A sputtered or ALD film isn't made so, and its structure may differ.", "known_errors": "At three sites in r²SCAN with a whole hole, a 3×3×3 mesh in place of the four k-points changed the cross-section by 1% on average, and moved the edge and peaks by at most 0.1 eV, though a faint peak can come or go. No larger cell was tried, and no second code has repeated a spectrum.", "lab_check": "Six measured peaks of crystalline β-Ga₂O₃, In₂O₃ and Mg(OH)₂ were compared with our nearest ones. On the scale that we had fixed beforehand, from the highest peaks of ZnO and MgO, r²SCAN's with a whole hole were 1.0 eV off on average, or 30% of the peaks' spacing, which misses our bar of 15%. That matched different peaks of MgO, so after seeing the spectra we set the scale here on ZnO alone. On it the miss is 0.5 eV (15%) with a whole hole in either functional, which is no fresh test. Half a hole does as well on the oxides, but gives no separate first peak in the hydroxide. The heights weren't checked, and we found no measured spectrum of a film like these or of a defect.", "series": "O K edges: added H atoms in amorphous In–Ga–Zn oxide (In:Ga:Zn = 10:1:1)", "cell": {"name": "cell 3, site 87", "atoms_with_no_defect": "In60 Ga6 Zn6 O105", "side_Å": 13.24, "film's_density_g/cm³": 6.57}, "charge": "+1", "hydrogen_is": "a hydroxyl", "atoms_within_4_Å_of_the_defect_or_described_below,_by_their_numbers_in_this_cell,_xyz_in_Å": "H 177: 0.00 0.00 0.00; O 132: 0.04 -0.58 0.82; O 164: -0.17 1.05 -1.20; Zn 68: -1.27 1.79 0.34; In 54: 1.15 -2.28 0.19; In 9: 1.78 0.84 -1.81; O 84: 2.55 -0.79 -0.49; O 127: 0.17 2.41 1.41; In 17: 0.73 0.50 2.68; O 100: 0.36 -1.85 -2.17; O 161: -2.66 0.54 1.02; In 46: -2.02 -1.45 1.51; In 15: -1.67 -1.71 -2.12; O 156: -1.08 -0.51 3.23; O 87: -2.92 -1.80 -0.42; O 151: -0.67 -3.25 1.09; In 22: -1.40 1.97 -2.70; O 102: -2.63 2.40 -0.90; O 74: 2.99 2.04 -0.60; O 141: 2.67 1.10 2.30; O 104: -2.67 0.15 -2.70; In 26: 1.85 3.32 0.49; In 20: 3.87 0.55 0.63; In 24: -3.88 0.45 -0.82", "O": "atom 132", "is": "a hydroxyl's O", "neighbours_(and_how_many_O_each_metal_has)": "In at 2.13 Å (6 O), In at 2.25 Å (6 O), In at 2.34 Å (6 O); H at 1.008 Å", "from_the_defect_Å": 1.01, "in_the_perfect_film": "In at 2.07 Å (6 O), In at 2.12 Å (6 O), In at 2.21 Å (6 O), Zn at 2.30 Å (5 O)", "moved_from_there_Å": 0.16, "initial-state_shift_in_r²SCAN_eV": 0.94, "of_which_the_change_from_the_perfect_film_eV": 1.17, "absorption_in_the_perfect_film": {"cross-section_in_Mb_at_every_0.5_eV_from_528_eV": {"r²SCAN, whole hole": "0.00 0.00 0.00 0.01 0.03 0.07 0.16 0.34 0.62 0.92 1.02 0.91 0.69 0.55 0.51 0.52 0.51 0.49 0.46 0.50 0.63 0.71 0.71 0.75 0.79 0.71 0.66 0.64 0.58 0.50 0.44 0.41 0.41 0.38 0.33 0.27 0.24 0.24 0.23 0.23 0.22", "r²SCAN, half a hole": "0.00 0.00 0.01 0.03 0.06 0.11 0.20 0.35 0.60 0.91 1.16 1.12 0.84 0.61 0.59 0.61 0.57 0.52 0.51 0.61 0.75 0.78 0.81 0.90 0.88 0.83 0.86 0.84 0.74 0.62 0.57 0.56 0.51 0.45 0.37 0.31 0.29 0.28 0.26 0.25 0.25", "LAK, whole hole": "0.00 0.00 0.00 0.01 0.03 0.08 0.18 0.36 0.65 0.91 0.95 0.83 0.65 0.54 0.51 0.51 0.50 0.47 0.44 0.48 0.61 0.68 0.68 0.72 0.76 0.68 0.64 0.61 0.56 0.49 0.43 0.41 0.41 0.38 0.32 0.26 0.23 0.23 0.23 0.22 0.22"}, "peaks_in_eV_(and_Mb)": {"r²SCAN, whole hole": "532.9 (1.02), 539.9 (0.79)", "r²SCAN, half a hole": "533.2 (1.18), 539.6 (0.91), 541.1 (0.87)", "LAK, whole hole": "532.8 (0.95), 539.9 (0.76)"}, "edge_eV": {"r²SCAN, whole hole": 531.29, "r²SCAN, half a hole": 531.19, "LAK, whole hole": 531.23}, "mean_energy_eV": {"r²SCAN, whole hole": 538.29, "r²SCAN, half a hole": 538.43, "LAK, whole hole": 538.28}}, "absorption_with_the_defect": {"cross-section_in_Mb_at_every_0.5_eV_from_528_eV": {"r²SCAN, whole hole": "0.00 0.00 0.00 0.00 0.00 0.00 0.00 0.01 0.02 0.07 0.19 0.39 0.66 0.85 0.85 0.71 0.60 0.59 0.66 0.74 0.82 0.90 0.96 1.10 1.19 1.05 0.88 0.80 0.72 0.61 0.52 0.48 0.43 0.39 0.38 0.36 0.36 0.35 0.29 0.26 0.24", "r²SCAN, half a hole": "0.00 0.00 0.00 0.00 0.00 0.00 0.01 0.02 0.05 0.12 0.22 0.39 0.64 0.87 0.90 0.71 0.52 0.50 0.54 0.61 0.68 0.69 0.75 0.96 1.13 1.16 1.18 1.19 1.18 1.04 0.87 0.72 0.61 0.56 0.52 0.48 0.44 0.39 0.35 0.32 0.29", "LAK, whole hole": "0.00 0.00 0.00 0.00 0.00 0.00 0.00 0.00 0.02 0.06 0.16 0.35 0.61 0.80 0.84 0.74 0.64 0.62 0.66 0.74 0.81 0.89 0.94 1.04 1.13 1.03 0.85 0.77 0.70 0.61 0.52 0.47 0.44 0.40 0.38 0.37 0.37 0.35 0.30 0.25 0.24"}, "peaks_in_eV_(and_Mb)": {"r²SCAN, whole hole": "534.7 (0.87), 539.9 (1.19)", "r²SCAN, half a hole": "534.8 (0.92), 541.7 (1.19)", "LAK, whole hole": "534.9 (0.84), 540.0 (1.13)"}, "edge_eV": {"r²SCAN, whole hole": 533.19, "r²SCAN, half a hole": 533.12, "LAK, whole hole": 533.27}, "mean_energy_eV": {"r²SCAN, whole hole": 539.59, "r²SCAN, half a hole": 540.12, "LAK, whole hole": 539.64}}, "change_from_the_perfect_film_eV": {"edge": {"r²SCAN, whole hole": 1.9, "r²SCAN, half a hole": 1.93, "LAK, whole hole": 2.04}, "mean energy": {"r²SCAN, whole hole": 1.3, "r²SCAN, half a hole": 1.69, "LAK, whole hole": 1.36}}, "run_times": ["r²SCAN ground state, with core levels and field gradients, in VASP, 2 runs (177 to 178 atoms): 691 to 698 s each on 16 vCPUs (AMD EPYC).", "r²SCAN single point with a core hole, and its absorption at that density, in VASP, 2 runs (177 to 178 atoms): 1,518 to 3,507 s each on 16 vCPUs (AMD EPYC).", "r²SCAN single point with half a core hole, and its absorption at that density, in VASP, 2 runs (177 to 178 atoms): 1,864 to 2,091 s each on 16 vCPUs (AMD EPYC, Intel Xeon).", "LAK single point with a core hole, and its absorption at that density, in VASP, 2 runs (177 to 178 atoms): 2,250 to 3,181 s each on 16 vCPUs (AMD EPYC, Intel Xeon).", "LAK ground state, with core levels and field gradients, in VASP, 2 runs (177 to 178 atoms): 1,110 to 1,314 s each on 16 vCPUs (AMD EPYC)."]}